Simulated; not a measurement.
{"formula": "Ti2NbPd9", "space_group": "P4/mmm", "property": "magnetocrystalline anisotropy and orbital moments", "method": {"name": "r²SCAN with spin–orbit coupling, in the projected form, by second variation, summed by tetrahedra", "program": "dft", "known_error": "On 20 ferromagnetic metals in our tests, given their measured structures and orders, it had the measured easy direction for 16 and the anisotropy constant within a factor of two for 10, but another order can reverse its sign. r²SCAN has no unique form for spins that can tilt. On 60 random magnets with small cells, in the DFT code but with smearing, older PAW data and coarser k-meshes, the spin–orbit part in its multicollinear form, which we trust less, differed from the projected form's by a median of 21%, and had the other sign for 6. In the projected form, second variation came within 10% of self-consistent runs for 56 of the 58 of those that had both."}, "notes": ["In the calculated order, spins are opposed in all of the Ti–Ti pairs at 3.82 Å and in all of the Nb–Nb pairs at 3.91 Å. The real crystal's pattern can be another.", "The anisotropy is for 0 K, and includes the dipolar energy. We haven't tested the orbital moments against measurements."], "caution": "The crystal's structure or ground state is in some doubt; see the notes after the results.", "structure": {"cell": {"a": 3.913, "c": 11.732}, "sites": [["Ti", "2g", 0, 0, 0.3373], ["Nb", "1a", 0, 0, 0], ["Pd", "1c", 0.5, 0.5, 0], ["Pd", "2e", 0, 0.5, 0.5], ["Pd", "2h", 0.5, 0.5, 0.3336], ["Pd", "4i", 0, 0.5, 0.168]], "relaxed_in": "r²SCAN", "starting_structure": "a calculated one from the Alexandria database"}, "values": {"anisotropy_constant_MJ_per_m3": 0.038, "anisotropy_energy_meV_per_magnetic_atom": 0.014, "easy_axis": "c", "direction_is_clear_of_the_k_point_error": false, "orbital_moments_μB": {"spins along c": {"Nb": -0.032}, "spins along a": {"Nb": -0.027}}}, "ground_state": {"method": "r²SCAN", "program": "dft", "energy_above_hull_meV_per_atom": 53, "magnetic_order": "antiferromagnetic"}, "notes_on_the_results": {"notes": ["Spin–orbit coupling is added to the collinear state by second variation. In r²SCAN the spin moments within atomic spheres are Ti ±0.40, Nb ±0.39 μB. The magnetic atoms are taken to be those of Ti and Nb.", "The easy axis comes out as c. Spins at right angles to it, along a, cost 0.0141 meV per magnetic atom more, so K = 0.0377 MJ/m³, to within about 0.0262 from the k-points and how they are summed. K is too near its error, so which direction is easier isn't settled.", "In meV per magnetic atom, the energy along a less that along c is made of −0.0055 from spin–orbit coupling in second variation with smearing, +0.0196 from removing the smearing and +0.0000 from the dipolar fields between the atoms (without a sample's shape). Half the change in each element's spin–orbit energy is Ti −0.0043, Nb +0.0064, Pd −0.0073. That splits what two elements cause together equally between them, and would add up to the first part if second order were exact. The shares leave out what removing the smearing adds, so they are at best a rough guide to which element causes the anisotropy.", "Orbital moments are means over a site's atoms, projected on orthogonalised (Löwdin) atomic orbitals, in second variation, and positive where parallel to the atom's spin.", "The dipolar part is summed over the spin density of the run without spin–orbit coupling. It leaves out each atom's field on itself, taking an atom to be all the points that lie nearest to it.", "In its projected form, r²SCAN sees the spin density only along the direction that is being tested, so a tilt of the spins away from that direction has no exchange field.", "The finest k-mesh has 1,176 points. The directions' energies are summed on it by tetrahedra, which have no smearing but converge more slowly with the k-mesh. The density, the spin and orbital moments and the elements' shares have a Gaussian smearing of 0.1 eV. The PAW data and the cutoff, of 429 eV, are the defaults of the DFT code.", "The remaining notes are on the crystal's structure and ground state.", "DFT often gives a metal weak moments that the real one lacks, so this one's may not be real."]}, "run_times": {"this_property": ["r²SCAN single point (24 atoms, 147 k-points, spin-polarised): 35 s on 8 vCPUs (Intel Xeon).", "NumPy and SciPy, dipolar sum over the spin density: 10 s on 8 vCPUs (Intel Xeon).", "r²SCAN single point with force-theorem magnetic anisotropy, continued from the converged state (24 atoms, 147 k-points, 1,176-point k-mesh for the non-self-consistent bands, spin-polarised): 6.7 min on 8 vCPUs (Intel Xeon).", "Together these used 59 vCPU-minutes."]}}